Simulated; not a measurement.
{"formula": "Ti2CrPtN", "space_group": "P4/mmm", "property": "magnetic ordering temperature, exchange couplings and magnons", "method": {"name": "r²SCAN linear response, with a classical Monte Carlo", "program": "The DFT code and UppASD 6.0.2"}, "notes": ["The spins are turned slightly, with all the electrons free to relax, and the energy is mapped on E = −Σ J e·e over pairs of unit vectors, so a positive J favours parallel spins.", "The response is on a k-mesh of 686 points, with 112 empty bands and a smearing of 0.1 eV.", "The model leaves out anisotropy, which can hold a collinear order against a small gain.", "The Curie–Weiss temperature is much rougher than an ordering temperature, and can have the wrong sign where couplings compete.", "A coupling's neighbours are the number of such pairs that an atom of its first site has, on average.", "The values leave out spin–orbit coupling.", "The remaining notes are on the crystal's structure and ground state.", "r²SCAN can give a metal moments that are too large, or that the real one lacks, and can choose the wrong order.", "r²SCAN puts the magnetic metals Cr, Fe and Co too low in energy beside many of their compounds, so this crystal's energy above the hull may be too high."], "caution": "Some of these results are doubtful; see the notes after them.", "values": {"neel_temperature_K": null, "mean_field_temperature_K": null, "curie_weiss_temperature_K": -518, "model_keeps_the_order": false, "magnon_bandwidth_meV": null, "mean_spins_with_what_they_induce_μB": {"Cr": 2.71}, "chief_couplings": [{"pair": "Cr–Cr", "distance_Å": 3.92, "neighbours": 2, "spins": "opposed", "J_meV": -51.2}, {"pair": "Cr–Cr", "distance_Å": 4.09, "neighbours": 4, "spins": "half opposed", "J_meV": 24.1}, {"pair": "Cr–Cr", "distance_Å": 5.66, "neighbours": 4, "spins": "parallel", "J_meV": -9.5}, {"pair": "Cr–Cr", "distance_Å": 5.66, "neighbours": 4, "spins": "opposed", "J_meV": -6.8}, {"pair": "Cr–Cr", "distance_Å": 5.78, "neighbours": 4, "spins": "opposed", "J_meV": -14.5}, {"pair": "Cr–Cr", "distance_Å": 6.98, "neighbours": 8, "spins": "parallel", "J_meV": 2.1}, {"pair": "Cr–Cr", "distance_Å": 7.84, "neighbours": 2, "spins": "parallel", "J_meV": -3.6}, {"pair": "Cr–Cr", "distance_Å": 8.84, "neighbours": 4, "spins": "parallel", "J_meV": -2.4}, {"pair": "Cr–Cr", "distance_Å": 8.84, "neighbours": 4, "spins": "opposed", "J_meV": -0.8}]}, "structure": {"cell": {"a": 4.088, "c": 3.918}, "sites": [["Ti", "2e", 0, 0.5, 0.5], ["Cr", "1a", 0, 0, 0], ["Pt", "1c", 0.5, 0.5, 0], ["N", "1b", 0, 0, 0.5]], "relaxed_in": "r²SCAN", "starting_structure": "a calculated one from the Alexandria database"}, "ground_state": {"method": "r²SCAN", "program": "dft", "energy_above_hull_meV_per_atom": 61, "magnetic_order": "antiferromagnetic"}, "notes_on_the_results": {"notes": ["With all its spins parallel, the crystal lies 67 meV per spin above this order in r²SCAN, which is far less than in the model. So its spins don't follow the model, and none of these values can be relied on.", "In this calculation it is a metal.", "All of one atom's couplings add up to: Cr +163 meV. In such a sum each counts as positive where it favours this order. The model fades them out between 7 and 14 Å, and each sum is of the faded ones, though the chief couplings are given whole. Pairs that the crystal's symmetry relates have different couplings in this order, which no Heisenberg model on a rigid lattice would give. One cause may be that the order strains the cell, so that the pairs' lengths differ from those listed by up to 0.02 Å. The couplings are therefore averaged, and then add up to: Cr +175 meV. In the model, parallel spins lie 155 meV per spin above this order, with the structure held.", "Cooled in UppASD, the model ends in another collinear order, 3.2 meV per spin below this order. That gain is 3.5% of the cooled state's energy. In that state the Cr–Cr pairs at 4.09 Å that are opposed in this order have a mean cosine of +1.00, and the Cr–Cr pairs at 5.78 Å that are opposed in this order have a mean cosine of +1.00. That is for the averaged couplings. With those that were calculated, a small turn lowers this order's energy markedly, so a canted state or another order may lie lower.", "In a classical Monte Carlo (UppASD) the cooled state orders at 377 K, against 702 K in mean field. Since that state isn't the collinear order that was calculated, neither of its temperatures is given as a value. Couplings from small turns may not hold so far from the calculated order, so they suggest only that turning some spins would lower it.", "The remaining notes are on the crystal's structure and ground state.", "In its magnetic order, a distortion strains the crystal by up to 0.4%, which is averaged out in the structure that is given."]}, "run_times": {"this_property": ["r²SCAN single point (10 atoms, 120 k-points, spin-polarised, light settings): 10 s on 4 vCPUs (Intel Xeon).", "r²SCAN single point with exchange couplings (10 atoms, 686 k-points, spin-polarised): 14 min on 16 vCPUs (Intel Xeon).", "UppASD, classical Heisenberg Monte Carlo temperature scan with the model's ground state (2 spins and 178 couplings per cell, supercells of some thousands of spins): 26 s on 16 vCPUs (AMD EPYC).", "Together these used 3.7 vCPU-hours."]}}